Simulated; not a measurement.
{"title": "A matched pair for the selective deposition of Si: Si₃H₈, with no inhibitor, on H-terminated Si(110) and on SiO₂", "precursor": "Si₃H₈ [trisilane]", "series": ["Selective deposition: Si₃H₈ [trisilane], with no inhibitor, on two surfaces. The first is each member in turn, and the second is amorphous SiO₂ with 4.1 OH per nm²", "Selective deposition: each precursor, with no inhibitor, on two surfaces. The first is Si(110), with one H on each top Si atom, and the second is amorphous SiO₂ with 4.1 OH per nm²"], "method": "Plane-wave PAW DFT, on periodic slabs. Learned potentials quenched any glass and proposed the poses and paths, and r²SCAN+rVV10 refined the lowest, so it gives the structures, bond lengths and charges. The other functionals' energies are single points on those structures, with hybrids only where the slab has a gap. A lower pose or path may exist, and only a few sorts of first reaction were searched.", "known_errors": "Such calculations failed our test of whether they predict a measured selectivity. A kinetic rule, which we fixed beforehand, turned their energies into a call of growth on one surface, on the other, or with no selectivity. It was right for 22 of 50 published cases (44%), where always saying “no selectivity” is right for 25. Of the 25 selective cases it got 6 and had 3 backwards, and it called 9 of the other 25 selective. Where all the functionals agreed it was right for 19 of 38. On 24 further cases it got 11, as does that same guess. This tests the slabs, the energies and that rule together, and says nothing of any one energy's accuracy. The simpler comparisons of rates that are given here weren't tested themselves, and neither they nor the methods' agreement should be read as a forecast of whether or where a film grows. Each surface is one small, ideal patch, which is taken to stay as it is. A rate is that of the most reactive site that was found, however scarce, so a face with few such sites can seem as reactive as one with many. Steps, grain boundaries, dirt, later reactions, the precursor's decomposition in the gas and the growth of nuclei are left out, so a ratio of first steps' rates isn't a film's selectivity. This method's transition states missed our check against measurements: r²SCAN+rVV10 put 18 of 19, mostly of small molecules on silicon and metals, lower against the gas than experiments do, and was off by 0.38 eV on average (76% of their mean size, or 3.7 decades in a rate at 250 °C), and rev-vdW-DF2 by 0.30 eV (59%). A second check judged r²SCAN+rVV10's mean errors by pass marks that we fixed beforehand. Its measurements are mostly of small molecules, and its desorptions mostly of weakly bound ones, near 200 K. The 55 free-energy barriers to desorption from metals were 22% off, mostly too high, which passes, but is no better than guessing one value for all (rev-vdW-DF2 was 30% off, mostly too low, and misses). Without Au and Ag r²SCAN+rVV10's error is 32%, which would miss. The 31 on bare oxides and graphite were 18% off, which passes (rev-vdW-DF2 was 29% off, and misses). The 20 prefactors of desorption were 1.5 decades off, mostly too high, which only just passes, but is no better than guessing one value for all. The 16 free-energy barriers to a first reaction on metals were 26% off, mostly too low, which misses (rev-vdW-DF2 was 26% off, mostly too low, and misses). The 14 free-energy barriers to a layer's decomposition on metals were 51% off, mostly too high, which misses, and is no better than guessing one value for all (rev-vdW-DF2 was 50% off, and misses). The worst was four times too high, in a perfect layer that left its fragments no free site, and 3 more layers gave no value. The 10 chances that a precursor reacts at a collision were 4.2 decades off, too high in 8, which misses, and is no better than guessing one value for all (rev-vdW-DF2 was 4.0 decades off, too high in 8, and misses). About half of those references are our estimates from the dose that saturates a face, whereas the calculation is for its best site. The 12 chances that H₂ or CH₄ reacts at a collision with a metal were 1.6 decades off, too high in 12, which passes (rev-vdW-DF2 was 1.0 decades off, too high in 10, and passes). The 43 full layers' densities were 27% off, which misses. On metals the outcome was right for 42 of 43 molecules that react on heating, and 18 of 27 that leave whole, which misses. Another 5 of its slowest cases hadn't ended. No rate was checked for a precursor of Mo, Ru or Hf, on a native oxide, or for any precursor on a layer. The SiO₂ slab isn't in its lowest form. The values here count from the slab as it was prepared, unless they say otherwise.", "definitions": "Energies are electronic ones, in eV, with no zero-point term. A binding energy, a top and a reaction energy count from the surface and the molecule apart, and are negative where they lie lower. A reaction's top is its highest saddle, or what stands in for one, and its products may lie higher still. Its barrier is that top above the whole molecule's bound state, as it's given. No barrier was searched between that state and the gas or a path's start, so the desorption barrier is taken as the binding's size. A reaction's values are those of the site where its path was followed, and its product may lie lower at another. A table of the fastest reaction's rates takes each method's own fastest at each temperature. A star marks what is bound to the surface, and ·H a molecule or ligand that has taken up a hydrogen.", "rates": {"about": "Rates are by transition-state theory, from each named method's energies on r²SCAN+rVV10's structures, with a value for each temperature. The spread is the range of the methods' logarithms. rev-vdW-DF2 and optB88-vdW are close kin, so their agreement shows little. Gases are ideal, with their translation, rigid rotation, symmetry number and spin. Calculated vibrations are r²SCAN+rVV10's harmonic ones, of the whole molecule and of the surface's light atoms that it engages. A small imaginary one counts as real, and any under 50 cm⁻¹ is raised to that. Estimated vibrations come from a rule of ours, which turns a gas's rigid motions into soft vibrations and is fitted to calculated ones, so their prefactors are only typical ones. On 919 calculated states, most of them outside that fit, it misses the free energy's thermal part by 12% on average (about 13-fold in a rate at 280 °C), and by far more with bulky ligands, so it's shifted to match a like calculated state where there is one. Every site is taken to cover 0.2 nm², to match the calculated one, to ignore its neighbours and to trap each molecule that strikes it while it's empty. Desorption follows from that by detailed balance. “At once” marks a constant over kT/h, about 10¹³ s⁻¹, where this theory fails and no spread is given. A reaction's rate is how fast an unreacted site is converted for good, if that were its only reaction. A product can fall back until its by-product leaves, or until a further step uses it up, which is assumed to take a second. Only the time that a site spends unreacted is counted, so a rate can exceed that step's. The rate includes the wait for a molecule, so it can't exceed the collisions, and methods that all reach that limit may still differ on the barrier. Tunnelling, other conformers and a weakly bound molecule's free gliding are left out, so the spread isn't the whole error. These are single steps on an ideal face, and not rates of growth.", "celsius": [400, 500, 600], "pressures_Pa": {"precursor": 10}}, "surfaces": {"H-terminated Si(110)": {"is": "Si(110), with one H on each top Si atom", "slab's_band_edges_from_the_vacuum_eV": {"r²SCAN+rVV10": {"highest_filled": -5.3, "lowest_empty": -3.23}, "HSE06-D3(BJ)": {"highest_filled": -5.52, "lowest_empty": -3.02}}}, "SiO₂": {"is": "amorphous SiO₂ with 4.1 OH per nm²", "note": "This is one patch of 1.5 nm² of one glass, whose sites differ from each other and from other patches'. It has strained small rings, and hollows about 5 Å deep.", "slab's_band_edges_from_the_vacuum_eV": {"r²SCAN+rVV10": {"highest_filled": -8.15, "lowest_empty": -1.93}, "HSE06-D3(BJ)": {"highest_filled": -9.09, "lowest_empty": -1.75}}}}, "precursor_on_the_clean_surfaces": {"H-terminated Si(110)": {"cell": "1.25 nm², 84 atoms before the gas, 2×2 k-points and 510 eV", "whole_molecule": {"held_by": "no bond or hydrogen bond, going by distances", "shortest_distances_Å": {"its Si to the face's H": 3.01}, "binding_energy_eV": {"r²SCAN+rVV10": -0.33, "rev-vdW-DF2": -0.36, "optB88-vdW": -0.49, "HSE06-D3(BJ)": -0.5, "ωB97M-V": -0.44, "spread": "0.17 eV (52%)"}, "vibrations": "calculated", "desorption": {"log10_rate_constant_per_second": {"r²SCAN+rVV10": ["at once", "at once", "at once"], "rev-vdW-DF2": ["at once", "at once", "at once"], "optB88-vdW": ["at once", "at once", "at once"], "HSE06-D3(BJ)": ["at once", "at once", "at once"], "ωB97M-V": ["at once", "at once", "at once"]}}}, "fastest_reaction_by_r²SCAN+rVV10_at_500_C": {"equation": "Si–H* + Si₃H₈ → Si–SiH₃* + SiH₃(SiH₃)", "sort": "a swap of its SiH₃ for the hydrogen of the face's Si–H", "lengths_at_its_top_Å": {"Si–H, parting": 2.02, "Si–Si, forming": 2.5, "Si–H, forming": 1.84}, "barrier_eV": {"r²SCAN+rVV10": 2.35, "rev-vdW-DF2": 2.33, "optB88-vdW": 2.48, "HSE06-D3(BJ)": 2.37, "ωB97M-V": 2.79, "spread": "0.46 eV (20%)"}, "top_eV": {"r²SCAN+rVV10": 2.02, "rev-vdW-DF2": 1.97, "optB88-vdW": 1.99, "HSE06-D3(BJ)": 1.87, "ωB97M-V": 2.35, "spread": "0.48 eV (24%)"}, "reaction_energy_with_the_by_product_in_the_gas_eV": {"r²SCAN+rVV10": -0.14, "rev-vdW-DF2": -0.16, "optB88-vdW": -0.19, "HSE06-D3(BJ)": -0.24, "ωB97M-V": -0.19, "spread": "0.10 eV (71%)"}, "desorption_barrier_of_the_by_product_eV": {"r²SCAN+rVV10": 0.19, "rev-vdW-DF2": 0.2, "optB88-vdW": 0.28, "HSE06-D3(BJ)": 0.28, "ωB97M-V": 0.24, "spread": "0.09 eV (47%)"}, "vibrations": "calculated", "log10_prefactor_per_second_at_500_C": 11.7}, "log10_rate_of_the_fastest_reaction_per_site_per_second": {"r²SCAN+rVV10": [-15.8, -13.8, -12.2], "rev-vdW-DF2": [-15.4, -13.4, -11.9], "optB88-vdW": [-15.6, -13.6, -12.0], "HSE06-D3(BJ)": [-14.6, -12.8, -11.3], "ωB97M-V": [-18.1, -15.8, -14.0], "spread": [3.5, 3.0, 2.7]}, "other_reactions": [{"equation": "Si–H* + Si₃H₈ → Si–SiH₂(SiH₃)* + SiH₄", "r²SCAN+rVV10": {"top_eV": 2.09, "reaction_energy_with_the_by_product_in_the_gas_eV": -0.24}}, {"equation": "Si₃H₈ → SiH(SiH₃)₂* + H*, opening one of the face's Si–Si bonds", "r²SCAN+rVV10": {"top_eV": 2.16, "reaction_energy_eV": 0.71}, "notes_on_the_results": {"doubts": ["At 500 °C its product mostly falls back."]}}, {"equation": "Si₃H₈ → SiH₂(SiH₃)* + SiH₃*, opening one of the face's Si–Si bonds", "doubts": ["Some of these results are doubtful; see the notes after them."], "r²SCAN+rVV10": {"top_eV": 2.7, "reaction_energy_eV": 0.75}, "notes_on_the_results": {"doubts": ["Its reaction energy is that of a lower form of the product, to which no way was calculated."]}}]}, "SiO₂": {"cell": "1.45 nm², 101 atoms before the gas, 1×1 k-points and 540 eV", "whole_molecule": {"held_by": "1 dihydrogen bond between its H and the face's H", "shortest_distances_Å": {"its H to the face's H": 1.86}, "binding_energy_eV": {"r²SCAN+rVV10": -0.65, "rev-vdW-DF2": -0.64, "optB88-vdW": -0.9, "HSE06-D3(BJ)": -0.85, "ωB97M-V": -0.73, "spread": "0.26 eV (40%)"}, "vibrations": "calculated", "desorption": {"log10_rate_constant_per_second": {"r²SCAN+rVV10": [13.1, "at once", "at once"], "rev-vdW-DF2": ["at once", "at once", "at once"], "optB88-vdW": [11.3, 12.0, 12.5], "HSE06-D3(BJ)": [11.6, 12.3, 12.8], "ωB97M-V": [12.5, 13.0, "at once"]}}}, "fastest_reaction_by_r²SCAN+rVV10_at_500_C": {"equation": "O–H* + Si₃H₈ → O–SiH(SiH₃)₂* + H₂", "sort": "exchange of its H with the face's O–H", "lengths_at_its_top_Å": {"O–H, parting": 1.18, "Si–H, parting": 1.75, "H–H, forming": 1.04, "Si–O, forming": 1.82}, "barrier_eV": {"r²SCAN+rVV10": 1.65, "rev-vdW-DF2": 1.61, "optB88-vdW": 1.69, "HSE06-D3(BJ)": 1.78, "ωB97M-V": 1.95, "spread": "0.34 eV (21%)"}, "top_eV": {"r²SCAN+rVV10": 1.0, "rev-vdW-DF2": 0.97, "optB88-vdW": 0.79, "HSE06-D3(BJ)": 0.93, "ωB97M-V": 1.21, "spread": "0.42 eV (42%)"}, "reaction_energy_with_the_by_product_in_the_gas_eV": {"r²SCAN+rVV10": -0.95, "rev-vdW-DF2": -0.97, "optB88-vdW": -1.23, "HSE06-D3(BJ)": -1.02, "ωB97M-V": -1.02, "spread": "0.28 eV (29%)"}, "desorption_barrier_of_the_by_product_eV": {"r²SCAN+rVV10": 0.04, "rev-vdW-DF2": 0.05, "optB88-vdW": 0.07, "HSE06-D3(BJ)": 0.06, "ωB97M-V": 0.05, "spread": "0.03 eV"}, "vibrations": "calculated", "log10_prefactor_per_second_at_500_C": 11.8}, "log10_rate_of_the_fastest_reaction_per_site_per_second": {"r²SCAN+rVV10": [-7.9, -7.0, -6.3], "rev-vdW-DF2": [-7.7, -6.8, -6.1], "optB88-vdW": [-6.4, -5.7, -5.1], "HSE06-D3(BJ)": [-7.4, -6.5, -5.9], "ωB97M-V": [-9.5, -8.4, -7.5], "spread": [3.1, 2.7, 2.4]}, "other_reactions": [{"equation": "O–H* + Si₃H₈ → O–SiH₂(SiH₃)* + SiH₄", "r²SCAN+rVV10": {"top_eV": 1.2, "reaction_energy_with_the_by_product_in_the_gas_eV": -1.09}}]}}, "comparison": {"about": "These are calculated steps on ideal slabs, and no forecast of whether or where a film grows, even where the methods agree. A rule that we built on such steps called 22 of 50 published cases of selective deposition rightly (44%), where always saying “no selectivity” gets 25. What follows comes from the same states as the rates above. The precursor's uptake is how often an empty site gains it for at least a second. Where the bound molecule stays that long, every collision is assumed to count, less any that a calculated saddle before that state turns back. Otherwise it's the collisions times the chance of its likeliest reaction that leaves its central atom there. It has a range where a product can fall back or carry that atom off, or where the whole molecule, if it ignored its neighbours, would fill most sites but leaves within a second, as the further step that uses that state up takes a second or no time. Where r²SCAN+rVV10 has a by-product leave within that second, its calculated exit is the further step, and gives no range.", "log10_of_the_precursor's_uptake_on_H-terminated Si(110)_over_that_on_SiO₂": {"r²SCAN+rVV10": [-7.8, -6.7, -5.9], "rev-vdW-DF2": [-7.7, -6.6, -5.7], "optB88-vdW": [-9.2, -7.9, -6.9], "HSE06-D3(BJ)": [-7.2, -6.2, -5.4], "ωB97M-V": [-8.6, -7.4, -6.5], "spread": [2.0, 1.7, 1.5]}, "at_500_C": "By r²SCAN+rVV10, on H-terminated Si(110) the precursor is taken up by reacting (Si–H* + Si₃H₈ → Si–SiH₃* + SiH₃(SiH₃)), at under 10^-10 s⁻¹. On H-terminated Si(110) every H is taken to stay, but some may leave as H₂ at this temperature, and the uptake at the freed atoms, which is left out, could be far faster and so overturn any lead of the other face's. On SiO₂ the precursor is taken up by reacting (O–H* + Si₃H₈ → O–SiH(SiH₃)₂* + H₂), at about 10^-7 s⁻¹. Its calculated uptake is at least tenfold faster on SiO₂ by all 5 methods. It's under 10^-4 s⁻¹ on both by all 5 methods."}, "run_times": {"about": "Measured hours of all the calculations that this pair draws on, most of which other records share. A card is a GPU.", "programs": ["dft", "dft", "PET-MAD-S 1.6.0", "simple-dftd3 1.7"], "r²SCAN+rVV10": {"core_hours": 196.17}, "rev-vdW-DF2": {"core_hours": 9.52}, "optB88-vdW": {"core_hours": 8.11}, "HSE06-D3(BJ)": {"core_hours": 42.33}, "ωB97M-V": {"core_hours": 271.56, "card_hours": 0.01}, "searches, and other runs": {"core_hours": 150.63, "card_hours": 0.2}}}